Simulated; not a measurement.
{"formula": "Ti6Pd5Cu", "space_group": "Immm", "property": "altermagnetism and spin splitting", "method": {"name": "r²SCAN", "program": "dft", "known_error": "Its classing of a given order agreed with a second analysis for all 137 antiferromagnets in our tests, so it is as sure as the calculated order and structure."}, "notes": ["In the calculated order, spins are parallel out to 2.83 Å, and opposed in all of the Ti1–Ti1 pairs at 3.82 Å and in all of the Ti2–Ti2 pairs at 3.85 Å. An element's sites are numbered as they come in the structure. The real crystal's pattern can be another.", "The remaining notes are on the crystal's structure and ground state.", "r²SCAN can give a metal moments that are too large, or that the real one lacks, and can choose the wrong order."], "values": {"is_altermagnet": false, "largest_spin_moment_within_a_sphere_μB": 0.65, "best_other_order_less_best_altermagnet_meV_per_magnetic_atom": -18}, "structure": {"cell": {"a": 3.965, "b": 7.731, "c": 11.926}, "sites": [["Ti", "4g", 0, 0.2529, 0], ["Ti", "8l", 0, 0.2487, 0.3346], ["Pd", "2b", 0, 0.5, 0.5], ["Pd", "4i", 0, 0, 0.1677], ["Pd", "4j", 0.5, 0, 0.3372], ["Cu", "2c", 0.5, 0.5, 0]], "relaxed_in": "r²SCAN", "starting_structure": "a calculated one from the Alexandria database"}, "ground_state": {"method": "r²SCAN", "program": "dft", "energy_above_hull_meV_per_atom": 47, "magnetic_order": "antiferromagnetic"}, "notes_on_the_results": {"notes": ["It isn't an altermagnet, since a translation takes one spin's atoms to the other's, which makes the two spins' bands the same at every k-point. Of the orders that were searched, the best altermagnet lies 18 meV per Ti higher. That compares the best order of each sort on the structure and k-points of the search's rougher runs, and so leaves out what each gains by relaxing."]}}